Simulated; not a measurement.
{"title": "On fluorinated bixbyite In₂O₃(111), with 3.4 F per nm², one In atom takes 1 NH₃", "sort": "ligand addition", "process": "A model of a step in thermal atomic layer etching. Materials and reagents are varied systematically, so this pair needn't be a known or workable etch.", "surface": "fluorinated bixbyite In₂O₃(111), with 3.4 F per nm². The reacting atom is one of the top In atoms, chosen for its bonds to F. It starts with 3 O and 3 F as neighbours, of which no F is terminal.", "notation": "Each energy is that of its equation's right side less the left, so it's negative where energy is released. What isn't in square brackets is a gas.", "series": [{"series": "On fluorides and fluorinated surfaces, a metal atom takes 1 NH₃", "what_changes": "the surface", "here": "fluorinated bixbyite In₂O₃(111), with 3.4 F per nm²"}, {"series": "On fluorinated bixbyite In₂O₃(111), with 3.4 F per nm², one In atom takes 1 of a neutral base", "what_changes": "the ligand", "here": "NH₃"}, {"series": "On fluorinated bixbyite In₂O₃(111), with 3.4 F per nm², one In atom takes one NH₃ after another", "what_changes": "their number", "here": 1}], "method": {"slab": "The slab was cut from the bulk crystal, with 3 trilayers, of which the lowest is held. Some of the top layer's O were each exchanged for two F, at places that were sought with the learned potential PET-MAD and ranked in r²SCAN+rVV10. Its back has the same ending, which is held too. For this record DFT relaxed all but the 43 held atoms of the slab's 126 (In₄₈O₆₆F₁₂), in a periodic cell of 14.32 by 14.32 Å at 120° (1.78 nm²) that is 27.5 Å high.", "dft": "Plane-wave PAW DFT in our DFT code, with a cutoff of 570 eV (around which the plane waves fade out), a 2×2 mesh of k-points shifted from Γ by 0.5 and 0.5 of a step, Gaussian smearing of 0.02 eV and a dipole correction. Each gas is one molecule in a box, at the same cutoff. Structures were converged on r²SCAN+rVV10's own forces, to 0.03 eV/Å unless a doubt says otherwise, by our optimiser, in which a learned potential only chooses the next point. Each energy is then a single point with a search for lower electronic states, magnetic ones included. The values in HSE06-D3(BJ), rev-vdW-DF2, RPBE and ωB97M-V are such single points on r²SCAN+rVV10's structures, and not those methods' own minima or saddles. RPBE has no dispersion term, so can put a state that dispersion binds, as it does a large adsorbed molecule, far too high.", "search": "Each changed surface was searched with the potential PET-MAD-S 1.6, learned from r²SCAN without spin, with D3(BJ) added, in 144 to 576 relaxations from random starts, short hot dynamics, ligands placed anew and hops of anions. Only forms in which every ligand is whole and bonded to the reacting atom, and no other metal atom has moved by over 1.6 Å, were counted. Those counts include a deeper search, from new starts and with more moves of anions, for the surface without its In atom and 3 F. The vacancy was also searched without the limit on moves, which gained 0.1 eV at most. Molecules' shapes and spins were searched with the learned potential OrbMol-v2. DFT relaxed the lowest one or few of each, and its own lowest is given. A lower form may exist."}, "known_errors": ["This sort of step hasn't been checked against measurements on surfaces.", "A search with twice the effort and another seed led DFT to a form of one of the changed surfaces over 0.1 eV lower in 11 of 46 repeated cases (by up to 1.33 eV). Those repeats were made without any deeper search. On halides, slabs with 1.5 to 2.1 times the atoms changed 12 cases' energies by 0.076 eV on average (2.1% of their mean size), and by at most 0.22. VASP, on the same structures and where it found the same total moments, changed 26 cases' energies by 0.035 eV on average (1.3% of their mean size), and by at most 0.18. A finer k-mesh changed 24 cases' energies by 0.007 eV on average (0.2% of their mean size), and by at most 0.08.", "With two or more ligands on the atom, one search alone can miss a far lower form. ", "Molecules and crystals passed our check of the changes between like cases, against measured or tabulated enthalpies, which include the vibrations that these energies lack. r²SCAN+rVV10's mean errors, with their shares of the enthalpies' mean size, were 0.17 eV (5%) for 19 sublimations of halides, 0.10 eV (9%) for 13 gaseous dimers and adducts, 0.31 eV (33%) for 9 gas reactions that each exchange two to four F for Cl (half of it from InF₃ alone) and 0.33 eV (35%) for 4 reactions that form gaseous acetylacetonates. In the first two groups its values mostly lie above the enthalpies. On r²SCAN+rVV10's structures the four shares were 4, 8, 50 and 52% in HSE06-D3(BJ); 11, 10, 39 and 46% in rev-vdW-DF2; 43, 42, 41 and 53% in RPBE; 4, 5, 35 and 24% in ωB97M-V.", "Energies are electronic ones, extrapolated to no smearing, with no zero-point, thermal or entropy terms and no spin–orbit coupling. They hold for this slab and coverage, and the slab's size wasn't varied for this case.", "These are differences between minima. No barrier was calculated, nor any decomposition of the ligands, and each gas is the one written molecule, though some would condense or form larger ones."], "values": [{"quantity": "energy to take up the last ligand", "definition": "[the starting surface] + NH₃ → [the surface with 1 NH₃ on its In atom]", "eV": {"r²SCAN+rVV10": -0.86, "HSE06-D3(BJ)": -0.8, "rev-vdW-DF2": -0.71, "RPBE": -0.19, "ωB97M-V": -0.85}, "agreement": "The 4 methods with dispersion agree on the sign, and span 0.15 eV, or 17% of r²SCAN+rVV10's value. RPBE, without dispersion, has the same sign as r²SCAN+rVV10."}, {"quantity": "energy for the atom to leave with its ligands", "definition": "[the surface with 1 NH₃ on its In atom] → [the surface without its In atom and 3 F] + InF₃(NH₃)", "eV": {"r²SCAN+rVV10": 5.95, "HSE06-D3(BJ)": 5.47, "rev-vdW-DF2": 4.85, "RPBE": 2.89, "ωB97M-V": 6.01}, "agreement": "The 4 methods with dispersion agree on the sign, and span 1.16 eV, or 19% of r²SCAN+rVV10's value. RPBE, without dispersion, has the same sign as r²SCAN+rVV10."}, {"quantity": "energy for the atom to leave as its plain halide", "definition": "[the starting surface] → [the surface without its In atom and 3 F] + InF₃", "eV": {"r²SCAN+rVV10": 6.65, "HSE06-D3(BJ)": 6.17, "rev-vdW-DF2": 5.54, "RPBE": 3.88, "ωB97M-V": 6.68}, "agreement": "The 4 methods with dispersion agree on the sign, and span 1.14 eV, or 17% of r²SCAN+rVV10's value. RPBE, without dispersion, has the same sign as r²SCAN+rVV10."}, {"quantity": "energy of the whole removal from this site", "definition": "[the starting surface] + NH₃ → [the surface without its In atom and 3 F] + InF₃(NH₃)", "eV": {"r²SCAN+rVV10": 5.09, "HSE06-D3(BJ)": 4.68, "rev-vdW-DF2": 4.14, "RPBE": 2.7, "ωB97M-V": 5.16}, "agreement": "The 4 methods with dispersion agree on the sign, and span 1.02 eV, or 20% of r²SCAN+rVV10's value. RPBE, without dispersion, has the same sign as r²SCAN+rVV10."}], "notes": ["In the search for the surface with 1 NH₃ on its In atom, the learned potential met a form 0.40 eV below its own lowest, in which a ligand was no longer bonded to the reacting atom, and which DFT didn't calculate. That form was passed over, so the state may be metastable."], "states": {"about": "All of these are r²SCAN+rVV10's, unless a key names another method. An atom's number is its place in the cell, and a bonded neighbour is any atom within about 1.3 times the sum of the covalent radii. A slab's gap and edges are those of the whole thin slab at its k-points, surface states and underside included, so they aren't the material's own. Those points omit Γ, so they can overstate even the slab's gap, and serve only to compare states. Where a molecule has no bound empty level, its LUMO is a state of its box. The dipole is the whole cell's, and is positive where its positive end is on top. Numbers differ from state to state. Positions are those of the reacting atom, its ligands and their bonded neighbours, or of the atoms around a vacancy, with the vacuum along +z.", "each": [{"state": "the starting surface", "formula": "In₄₈O₆₆F₁₂", "bonded_neighbours_Å": {"In102": "O85 2.11, O86 2.11, O84 2.11, F122 2.22, F123 2.22, F121 2.22"}, "bonds_that_tie_it_to_the_surface_Å": {"In102": [2.11, 2.11, 2.11, 2.22, 2.22, 2.22]}, "bader_charges_e": {"In102": 2.03}, "gap_eV": {"r²SCAN+rVV10": 1.99, "HSE06-D3(BJ)": 2.96}, "band_edges_from_the_vacuum_eV": {"r²SCAN+rVV10": {"highest_filled": -7.25, "lowest_empty": -5.26}, "HSE06-D3(BJ)": {"highest_filled": -7.94, "lowest_empty": -4.98}}, "dipole_e_Å": 0.04, "positions_Å": "O84 15.99 0.97 12.30; O85 14.33 -1.93 12.30; O86 12.65 0.96 12.30; In102 14.32 0.00 13.16; F121 14.38 1.89 14.32; F122 12.66 -0.89 14.32; F123 15.92 -0.99 14.32"}, {"state": "the surface with 1 NH₃ on its In atom", "formula": "In₄₈NH₃O₆₆F₁₂", "other_starts_relaxed_by_dft_lie_higher_by_eV": [0.0], "bonded_neighbours_Å": {"In102": "O84 2.11, O86 2.11, O85 2.11, N127 2.26, F123 2.46, F121 2.46, F122 2.47"}, "bonds_that_tie_it_to_the_surface_Å": {"In102": [2.11, 2.11, 2.11, 2.46, 2.46, 2.47]}, "ligands'_bonds_to_metal_atoms_Å": ["NH₃: N127–In102 2.26"], "rise_from_its_starting_place_Å": 0.2, "bader_charges_e": {"In102": 1.96, "N127": -1.07, "sum over the ligands": 0.18}, "gap_eV": {"r²SCAN+rVV10": 2.01, "HSE06-D3(BJ)": 2.97}, "band_edges_from_the_vacuum_eV": {"r²SCAN+rVV10": {"highest_filled": -6.7, "lowest_empty": -4.69}, "HSE06-D3(BJ)": {"highest_filled": -7.38, "lowest_empty": -4.41}}, "dipole_e_Å": 0.6, "positions_Å": "O84 15.94 0.95 12.39; O85 14.33 -1.88 12.39; O86 12.69 0.93 12.39; In102 14.32 0.00 13.36; F121 14.34 2.24 14.37; F122 12.37 -1.11 14.37; F123 16.25 -1.14 14.37; N127 14.32 0.00 15.62; H128 14.17 -0.94 15.96; H129 13.58 0.59 15.97; H130 15.20 0.34 15.97"}, {"state": "NH₃", "formula": "NH₃", "bader_charges_e": {"N1": -1.05}}, {"state": "the surface without its In atom and 3 F", "formula": "In₄₇O₆₆F₉", "other_starts_relaxed_by_dft_lie_higher_by_eV": [0.38, 0.4, 0.47], "bonded_neighbours_Å": {"O86": "In110 2.06, In61 2.08, In100 2.13", "O85": "In109 2.06, In59 2.08, In101 2.13", "O84": "In108 2.06, In60 2.08, In99 2.13", "F120": "In110 2.12, In101 2.21", "F121": "In109 2.12, In99 2.21", "In110": "O86 2.06, O92 2.15, O89 2.15, O117 2.16, F120 2.12", "In109": "O85 2.06, O91 2.15, O88 2.15, O119 2.16, F121 2.12", "In108": "O84 2.06, O90 2.15, O87 2.15, O118 2.16, F122 2.12"}, "gap_eV": {"r²SCAN+rVV10": 1.71, "HSE06-D3(BJ)": 2.71}, "dipole_e_Å": 0.43, "positions_Å": "O84 16.06 0.93 12.23; O85 14.26 -1.97 12.23; O86 12.65 1.04 12.23; In108 16.14 2.71 13.27; In109 15.75 -2.93 13.27; In110 11.07 0.22 13.27; F120 12.13 -1.15 14.48; F121 16.41 -1.32 14.48"}, {"state": "InF₃(NH₃)", "formula": "InNH₃F₃", "bonded_neighbours_Å": {"In1": "F4 1.95, F2 1.95, F3 1.95, N5 2.27"}, "bader_charges_e": {"In1": 2.03, "F2": -0.73, "F3": -0.73, "F4": -0.73, "N5": -1.12}, "homo_lumo_gap_eV": {"r²SCAN+rVV10": 6.09, "HSE06-D3(BJ)": 7.39}, "positions_Å": "In1 7.94 8.76 7.91; F2 9.04 9.04 6.33; F3 6.20 7.90 7.68; F4 8.20 9.94 9.44; N5 9.04 6.94 8.71; H6 9.82 6.71 8.11; H7 8.42 6.14 8.74; H8 9.39 7.11 9.64"}, {"state": "InF₃", "formula": "InF₃", "bonded_neighbours_Å": {"In1": "F4 1.92, F3 1.92, F2 1.92"}, "bader_charges_e": {"In1": 2.05, "F4": -0.68}}]}, "run_times": ["r²SCAN+rVV10 relaxation in our DFT code, with the learned potential PET-MAD choosing the steps, 11 runs (122 to 130 atoms): 87 to 841 s each on 16 vCPUs (AMD EPYC, Intel Xeon).", "r²SCAN+rVV10 single point in our DFT code, with a search for lower electronic states, 11 runs (122 to 130 atoms): 194 to 442 s each on 16 vCPUs (AMD EPYC, Intel Xeon).", "search for low forms with the learned potential PET-MAD and D3(BJ), 5 runs (122 to 130 atoms): 874 to 3,901 s each on 16 vCPUs (AMD EPYC, Intel Xeon).", "search for low forms with the learned potential PET-MAD and D3(BJ) (126 atoms): 1,986 s on 32 vCPUs (AMD EPYC).", "rev-vdW-DF2 single point in our DFT code, with a search for lower electronic states, 4 runs (122 to 130 atoms): 163 to 548 s each on 16 vCPUs (AMD EPYC, Intel Xeon).", "RPBE single point in our DFT code, with a search for lower electronic states, 4 runs (122 to 130 atoms): 143 to 189 s each on 16 vCPUs (AMD EPYC).", "HSE06-D3(BJ) single point in our DFT code, with a search for lower electronic states, 2 runs (122 to 126 atoms): 30 to 31 s each on one H200.", "ωB97M-V single point in our DFT code, with a search for lower electronic states, 2 runs (122 to 126 atoms): 99 to 112 s each on one H200.", "HSE06-D3(BJ) single point in our DFT code, with a search for lower electronic states (130 atoms): 1,515 s on 32 vCPUs (AMD EPYC 9755).", "ωB97M-V single point in our DFT code, with a search for lower electronic states (130 atoms): 3,860 s on 32 vCPUs (Intel Xeon).", "search for a molecule's low forms with the learned potential OrbMol-v2, 3 runs (4 to 8 atoms): 17 to 20 s each on 8 vCPUs (AMD EPYC).", "r²SCAN+rVV10 relaxation of a molecule in our DFT code, with the learned potential OrbMol-v2 choosing the steps, 3 runs (4 to 8 atoms): 15 to 55 s each on 16 vCPUs (AMD EPYC, Intel Xeon).", "r²SCAN+rVV10 single point of a molecule in our DFT code, with a search for lower electronic states, 3 runs (4 to 8 atoms): 34 to 58 s each on 8 vCPUs (AMD EPYC, Intel Xeon).", "rev-vdW-DF2 single point of a molecule in our DFT code, with a search for lower electronic states, 3 runs (4 to 8 atoms): 21 to 76 s each on 8 vCPUs (AMD EPYC, Intel Xeon).", "RPBE single point of a molecule in our DFT code, with a search for lower electronic states, 3 runs (4 to 8 atoms): 11 to 43 s each on 8 vCPUs (AMD EPYC, Intel Xeon).", "HSE06-D3(BJ) single point of a molecule in our DFT code, with a search for lower electronic states, 2 runs (4 atoms): 23 s each on 8 vCPUs (AMD EPYC).", "ωB97M-V single point of a molecule in our DFT code, with a search for lower electronic states, 2 runs (4 atoms): 58 to 68 s each on 8 vCPUs (AMD EPYC).", "HSE06-D3(BJ) single point in our DFT code, with a search for lower electronic states (122 atoms): 34 s on one H100.", "ωB97M-V single point in our DFT code, with a search for lower electronic states (122 atoms): 114 s on one H100.", "HSE06-D3(BJ) single point of a molecule in our DFT code, with a search for lower electronic states (8 atoms): 34 s on 16 vCPUs (Intel Xeon).", "ωB97M-V single point of a molecule in our DFT code, with a search for lower electronic states (8 atoms): 105 s on 16 vCPUs (Intel Xeon)."]}